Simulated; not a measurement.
{"formula": "SiSeS", "space_group": "P2_1/c", "property": "dielectric response", "method": {"name": "r²SCAN perturbation theory for the field, and r²SCAN+rVV10 finite displacements for the vibrations, at 0 K", "program": "dft", "known_error": "In our tests against measurements, in r²SCAN, electronic permittivities of main-group and closed-shell compounds were typically 4% too high (65 crystals), and static ones under 20 were 4% off (85, mostly measured at room temperature)."}, "notes": ["The indices and the reflectance, at normal incidence, hold well below the gap and above the vibrations, and the polarisability is by Clausius and Mossotti's relation. A single permittivity is a mean over directions, and the single index and the reflectance follow from the mean electronic permittivity. The principal indices are listed lowest first, and the birefringence is their spread.", "Tensors have x along a and y in the plane of a and b, and a Born tensor is that of the atom at its site's listed position, with a row for each direction of the field.", "The listed frequencies are harmonic, at Γ and transverse, with each degenerate set given once. Stability away from Γ wasn't calculated.", "The remaining notes are on the crystal's structure and ground state.", "The gap in r²SCAN+rVV10 is typically 20 to 30% too narrow, by our tests."], "values": {"static_permittivity": 6.05, "electronic_permittivity": 4.75, "ionic_permittivity": 1.3, "refractive_index": 2.18, "principal_refractive_indices": [1.985, 2.204, 2.335], "birefringence": 0.35, "reflectance_below_the_gap": 0.138, "electronic_polarisability_Å3_per_formula_unit": 9.95, "static_permittivity_tensor": [[4.43, 0, -0.66], [0, 6.48, 0], [-0.66, 0, 7.25]], "electronic_permittivity_tensor": [[3.97, 0, -0.22], [0, 4.86, 0], [-0.22, 0, 5.42]], "born_charges_e": [{"site": "Si", "mean": 2.38, "tensor": [[1.43, 0.85, -0.2], [0.89, 2.77, 0.84], [-0.14, -0.51, 2.93]]}, {"site": "Se", "mean": -1.18, "tensor": [[-0.44, 0.35, 0.38], [0.3, -1.19, -0.47], [0.36, -0.45, -1.91]]}, {"site": "S", "mean": -1.2, "tensor": [[-0.99, 0.33, -0.19], [0.4, -1.58, 0.61], [-0.22, 0.22, -1.02]]}], "infrared_active_frequencies_cm-1": [76, 83, 103, 137, 140, 184, 203, 267, 281, 378, 435, 448, 513, 572, 589], "permittivity_that_each_adds": [0.02, 0.0, 0.0, 0.03, 0.01, 0.07, 0.0, 0.0, 0.01, 0.55, 0.2, 0.26, 0.09, 0.02, 0.04], "other_optical_frequencies_cm-1": [58, 68, 93, 115, 121, 142, 150, 184, 198, 204, 365, 367, 371, 433, 435, 452, 544, 556], "highest_polar_longitudinal_frequency_cm-1": 599}, "structure": {"cell": {"a": 6.657, "b": 7.685, "c": 6.173, "beta": 108.12}, "sites": [["Si", "4e", 0.1267, 0.1316, 0.1242], ["Se", "4e", 0.2684, 0.129, 0.5122], ["S", "4e", 0.2099, 0.6148, 0.5143]], "relaxed_in": "r²SCAN+rVV10", "starting_structure": "a calculated one, made by putting other elements into a structure from the Materials Project or the Crystallography Open Database and relaxing it with the learned potential PET-OMat"}, "ground_state": {"method": "r²SCAN+rVV10", "program": "dft", "energy_above_hull_meV_per_atom": 5, "magnetic_order": "none"}, "notes_on_the_results": {"notes": ["Light that passes straight through the layers has indices of 2.204 and 2.323, which differ by 0.119.", "For a field straight across the layers the static permittivity is 4.31. Of the 1.30 that the ions add to the mean permittivity, 0.55 comes from the vibration at 378 cm⁻¹ (kinetic energy 78% Si and 21% Se), 0.26 from that at 448 cm⁻¹ (80% Si and 10% S) and 0.20 from that at 435 cm⁻¹ (72% Si and 22% S). The polar vibrations' mean frequency, weighted by what each adds and taken over inverse squares, is 364 cm⁻¹. That leaves out those under 140 cm⁻¹, which together add only 0.06.", "The lowest optical vibration's kinetic energy is 83% Se, and the highest one's 61% Si and 39% S.", "The structure's symmetry forbids piezoelectricity."]}, "run_times": {"this_property": ["r²SCAN+rVV10 finite-difference Γ-point phonons with their ground state (12 atoms, 36 k-points): 5 s on one H100 GPU.", "r²SCAN DFPT permittivity and Born charges with their ground state (12 atoms, 36 k-points, further k-points of its own for the field's response): 16 s on 16 vCPUs (AMD EPYC).", "Together these used 4.3 vCPU-minutes and 5 s of an H100."]}}